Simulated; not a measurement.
{"material": "amorphous SiO₂/largely crystalline HfO₂ with an oxide layer of 75% Th and 25% Ba", "family": "dipole layers between amorphous silica and largely crystalline hafnia", "design": {"dopant": "Th", "codopant": "Ba", "share": 25}, "added_cations_1e14_per_cm2": {"Ba": 1.81, "Th": 5.44}, "method": "Learned potentials made this structure. NEP89 quenched the two films, and PET-MAD relaxed them, and then, with every mass set to 25 u, melted the middle of the stack at 5000 K, held it at 3200 K for 4.5 ps, cooled it to 1400 K in 9 ps and then to 100 K, and relaxed it. r²SCAN at 500 eV (PAW, Γ point, dipole correction) then relaxed it for up to 12 steps, towards 0.12 eV/Å. Atoms tagged 0 stayed where the potentials put them, and those tagged 2 moved as one body. The undoped stacks' and crystalline oxides' values were calculated beforehand in the DFT code, with the same PAW files. A threshold shift is the vacuum step of a blank, which is the same stack with a layer of HfO₂, less this stack's.", "check_against_measurements": "This method missed its check: for six elements, differences between mean shifts were 0.32 V off, where 0.25 was allowed and predicting no change gives 0.44. That supports a large change's direction, and not its size. The other quantities are unchecked. No measured shift was compared for Ba. No measured shift was compared for Th.", "limits": "There is no silicon channel, gate metal or fixed charge, and the layer was put at the interface by hand. The potentials have no explicit long-range electrostatics. PET-MAD's energies favour large dipoles more than r²SCAN's do, so it probably exaggerates differences between layers. The slab's free faces can set its gap. The melt's height is fixed by an assumed volume for each oxide, which the added thickness mostly repeats.", "note": "This is one small glass. Its step scatters from glass to glass by 0.6 to 1.2 V, depending on the layer, so only the mean of many is a prediction. A state's shares are as the DFT code divides it among the atoms, and another division would give other shares.", "zero_of_the_shifts": "The blank only adds HfO₂ to HfO₂, which should shift nothing, yet its vacuum step lies 0.26 ± 0.05 V from that of the stack with no layer, for an unknown cause. So the zero of these shifts is unsure by about that much, and those from the blank were mostly more negative than the measured ones.", "threshold_shift_of_all_cells_V": {"mean": -0.793, "standard_error": 0.072, "cells": 128, "mean_from_the_stack_with_no_layer": -0.529}, "r2SCAN": {"vacuum_step_hafnia_less_silica_eV": -0.539, "slab_gap_eV": 3.375, "highest_filled_state_shares": {"O": 0.79, "Si": 0.01, "Hf": 0.0, "Ba": 0.01, "Th": 0.19}, "lowest_empty_state_shares": {"O": 0.61, "Si": 0.29, "Hf": 0.01, "Ba": 0.05, "Th": 0.03}, "threshold_shift_V": -0.606, "largest_force_left_eV_per_angstrom": 0.116, "dopants": {"Ba": {"effective_coordination_number": 4.86, "oxygen_bond_angstrom": 2.628, "share_of_its_oxygens_on_Si": 0.64, "share_of_its_oxygens_on_Hf": 0.18}, "Th": {"effective_coordination_number": 5.97, "oxygen_bond_angstrom": 2.335, "share_of_its_oxygens_on_Si": 0.28, "share_of_its_oxygens_on_Hf": 0.62}}, "Si_O_Si_bridges": 42, "oxygens_on_one_Si": 11, "O_O_bonds": 0}, "structure_from_the_learned_potentials": {"cell_angstrom": [10.5, 10.5, 30.0], "elements": "O O O O O O O O O Si O O Si Si O Si Si Si O O O O O O O Si O O O O O Si O O O O O O O O O O Si Si Si O Si O O O Si O O O Si Si O O Si Si Si O Si O Si Si O O Si O Si Si O Hf O O Hf Hf Hf O O Hf Hf O O O O Hf O O O O Hf Hf Hf Hf Hf O O O O Hf Hf O O O Hf O Hf O O O Hf Hf O O Hf O O Hf O Hf O O O Hf Hf O O O O O O Hf O O O O O O O O O O O Ba O Th Ba Th O O Th O O O Th O O O O Th O O Th O", "tags": "0110111011010100010100100010011100100001110011011111110100010000010011112111221212211112112211111122211222221222112122222212122111112212221211111111111111111111111111", "positions_angstrom": [[2.528, 2.356, 7.983], [5.272, 5.726, 18.808], [1.398, 2.157, 10.239], [9.384, 2.866, 5.71], [2.155, 0.297, 12.031], [0.241, 4.349, 14.098], [9.719, 6.739, 13.098], [5.701, 1.542, 8.368], [7.124, 10.0, 12.589], [2.249, 8.074, 10.066], [9.777, 0.232, 5.979], [0.852, 8.9, 10.26], [1.121, 2.605, 8.757], [0.986, 1.188, 11.446], [4.651, 5.591, 5.44], [5.046, 5.304, 8.594], [5.757, 1.38, 6.755], [9.866, 9.537, 10.046], [10.267, 6.33, 7.795], [6.045, 8.84, 10.642], [6.161, 8.542, 8.097], [0.676, 4.146, 8.6], [2.353, 2.675, 14.449], [8.3, 8.687, 6.428], [2.06, 7.514, 8.58], [2.782, 2.344, 6.364], [4.447, 6.09, 12.432], [6.246, 7.569, 5.654], [6.214, 5.723, 7.562], [8.688, 8.703, 10.815], [5.278, 1.712, 10.883], [7.972, 4.369, 10.93], [2.756, 3.814, 5.676], [6.211, 10.37, 6.281], [6.89, 7.378, 12.585], [10.495, 1.789, 7.915], [9.468, 9.701, 8.434], [2.093, 6.323, 6.271], [4.251, 1.66, 6.142], [10.077, 0.431, 10.957], [0.547, 2.288, 12.604], [3.699, 8.88, 9.849], [6.706, 8.83, 6.6], [8.045, 3.649, 6.296], [1.446, 3.443, 13.378], [2.315, 7.017, 11.3], [3.29, 5.213, 6.259], [7.523, 2.928, 10.288], [6.163, 5.366, 14.251], [4.892, 6.638, 9.507], [2.834, 6.096, 12.58], [5.394, 3.986, 9.421], [7.669, 2.327, 15.557], [6.684, 5.093, 11.538], [1.117, 7.121, 7.309], [7.294, 8.684, 11.704], [1.428, 1.684, 5.715], [7.371, 4.934, 5.468], [9.78, 4.975, 8.561], [9.764, 5.229, 13.173], [6.162, 5.963, 5.957], [6.855, 2.518, 6.32], [9.676, 9.382, 6.863], [8.59, 4.231, 7.736], [10.389, 1.69, 6.283], [5.196, 8.234, 9.412], [3.717, 4.89, 7.789], [0.492, 8.458, 6.618], [9.429, 7.392, 16.945], [9.024, 5.198, 9.995], [5.96, 2.496, 9.699], [6.036, 5.993, 12.759], [3.601, 9.203, 24.56], [2.004, 1.997, 16.32], [10.495, 2.777, 20.48], [6.968, 5.61, 20.902], [1.852, 2.803, 24.13], [1.852, 8.052, 24.128], [8.658, 1.417, 16.997], [7.104, 6.762, 24.496], [3.627, 5.763, 20.949], [3.601, 5.388, 23.029], [5.352, 8.051, 24.128], [9.161, 8.136, 18.462], [2.696, 0.134, 16.297], [3.988, 5.162, 16.401], [0.085, 8.183, 16.125], [0.105, 0.138, 23.029], [0.226, 5.63, 20.762], [2.311, 3.141, 19.384], [0.1, 3.953, 24.553], [5.351, 9.518, 22.74], [3.661, 4.181, 18.266], [5.461, 1.562, 20.432], [5.306, 7.011, 20.385], [1.756, 1.591, 20.452], [6.94, 4.3, 19.192], [5.693, 8.259, 18.29], [0.103, 6.764, 24.496], [3.603, 1.513, 24.502], [1.852, 4.267, 22.738], [7.105, 9.629, 18.841], [0.159, 9.483, 19.258], [8.854, 9.522, 22.736], [1.854, 1.54, 22.548], [8.855, 6.793, 22.542], [8.852, 2.801, 24.123], [0.103, 9.205, 24.554], [8.827, 1.681, 20.427], [7.099, 3.952, 24.549], [5.349, 1.539, 22.542], [7.103, 1.512, 24.493], [8.839, 6.931, 20.422], [2.004, 6.964, 20.353], [5.352, 6.79, 22.544], [7.138, 0.297, 20.802], [5.35, 2.802, 24.123], [8.851, 4.27, 22.735], [8.858, 1.542, 22.54], [0.101, 5.387, 23.028], [1.854, 6.789, 22.545], [7.102, 0.135, 23.027], [0.102, 0.285, 20.93], [3.602, 3.954, 24.556], [8.624, 5.468, 19.073], [7.101, 5.387, 23.028], [3.602, 0.136, 23.034], [3.931, 2.57, 16.957], [1.632, 0.394, 18.836], [3.68, 8.234, 20.203], [1.623, 8.224, 18.59], [5.47, 0.338, 18.828], [1.855, 9.516, 22.736], [8.853, 8.054, 24.124], [5.079, 3.214, 19.38], [3.602, 6.762, 24.5], [0.102, 1.512, 24.5], [5.35, 4.268, 22.733], [0.085, 8.114, 20.681], [7.102, 9.203, 24.553], [8.567, 2.823, 18.502], [3.635, 7.817, 16.566], [3.606, 0.754, 20.865], [7.192, 8.117, 20.357], [9.027, 0.282, 18.922], [8.236, 1.59, 13.176], [6.542, 4.401, 17.132], [5.56, 3.24, 15.419], [1.563, 9.285, 14.228], [3.547, 9.513, 18.089], [1.633, 3.946, 16.982], [4.009, 9.296, 13.682], [0.168, 4.335, 18.806], [8.903, 4.156, 12.308], [2.237, 4.525, 12.438], [7.186, 2.844, 20.642], [4.663, 0.173, 12.396], [10.249, 5.968, 17.146], [7.534, 10.287, 16.986], [7.94, 7.164, 16.376], [2.291, 6.624, 14.002], [5.791, 6.648, 16.588], [0.022, 1.464, 16.323], [5.516, 1.864, 13.749], [1.927, 6.377, 16.334], [2.224, 5.736, 18.694]]}, "structure_after_r2SCAN": {"cell_angstrom": [10.5, 10.5, 30.0], "elements": "O O O O O O O O O Si O O Si Si O Si Si Si O O O O O O O Si O O O O O Si O O O O O O O O O O Si Si Si O Si O O O Si O O O Si Si O O Si Si Si O Si O Si Si O O Si O Si Si O Hf O O Hf Hf Hf O O Hf Hf O O O O Hf O O O O Hf Hf Hf Hf Hf O O O O Hf Hf O O O Hf O Hf O O O Hf Hf O O Hf O O Hf O Hf O O O Hf Hf O O O O O O Hf O O O O O O O O O O O Ba O Th Ba Th O O Th O O O Th O O O O Th O O Th O", "tags": "0110111011010100010100100010011100100001110011011111110100010000010011112111221212211112112211111122211222221222112122222212122111112212221211111111111111111111111111", "positions_angstrom": [[2.528, 2.356, 7.983], [5.609, 5.805, 18.61], [1.397, 2.194, 10.24], [9.384, 2.866, 5.71], [2.264, 0.3, 11.925], [0.324, 4.306, 14.074], [9.78, 6.667, 13.02], [5.701, 1.542, 8.368], [7.142, 9.936, 12.587], [2.285, 8.081, 10.053], [9.777, 0.232, 5.979], [0.886, 8.897, 10.251], [1.121, 2.605, 8.757], [1.057, 1.187, 11.433], [4.651, 5.591, 5.44], [5.046, 5.304, 8.594], [5.757, 1.38, 6.755], [9.904, 9.535, 10.043], [10.267, 6.33, 7.795], [6.085, 8.832, 10.609], [6.161, 8.542, 8.097], [0.676, 4.146, 8.6], [2.535, 2.724, 14.404], [8.3, 8.687, 6.428], [2.06, 7.514, 8.58], [2.782, 2.344, 6.364], [4.506, 5.997, 12.355], [6.246, 7.569, 5.654], [6.214, 5.723, 7.562], [8.728, 8.702, 10.8], [5.314, 1.728, 10.877], [8.029, 4.315, 10.907], [2.756, 3.814, 5.676], [6.211, 10.37, 6.281], [6.942, 7.315, 12.491], [10.495, 1.789, 7.915], [9.468, 9.701, 8.434], [2.093, 6.323, 6.271], [4.251, 1.66, 6.142], [10.142, 0.425, 10.951], [0.648, 2.241, 12.628], [3.72, 8.892, 9.804], [6.706, 8.83, 6.6], [8.045, 3.649, 6.296], [1.547, 3.424, 13.366], [2.368, 6.987, 11.24], [3.29, 5.213, 6.259], [7.575, 2.901, 10.213], [6.284, 5.334, 14.162], [4.899, 6.638, 9.503], [2.897, 6.051, 12.495], [5.413, 3.982, 9.396], [7.917, 2.395, 15.404], [6.725, 5.016, 11.484], [1.117, 7.121, 7.309], [7.326, 8.654, 11.67], [1.428, 1.684, 5.715], [7.371, 4.934, 5.468], [9.78, 4.975, 8.561], [9.828, 5.159, 13.148], [6.162, 5.963, 5.957], [6.855, 2.518, 6.32], [9.676, 9.382, 6.863], [8.59, 4.231, 7.736], [10.389, 1.69, 6.283], [5.204, 8.234, 9.41], [3.717, 4.89, 7.789], [0.492, 8.458, 6.618], [9.72, 7.45, 16.755], [9.052, 5.195, 9.994], [5.985, 2.499, 9.692], [6.09, 5.942, 12.677], [3.953, 9.277, 24.32], [2.235, 1.917, 16.276], [10.825, 2.816, 20.293], [7.302, 5.681, 20.68], [2.204, 2.876, 23.89], [2.205, 8.125, 23.887], [8.97, 1.466, 16.773], [7.456, 6.836, 24.256], [3.972, 5.848, 20.71], [3.953, 5.461, 22.789], [5.704, 8.124, 23.888], [9.469, 8.224, 18.255], [3.083, 0.142, 15.979], [4.226, 5.187, 16.285], [0.358, 8.293, 15.975], [0.458, 0.212, 22.789], [0.529, 5.723, 20.562], [2.661, 3.335, 19.407], [0.452, 4.027, 24.313], [5.703, 9.592, 22.5], [3.951, 4.246, 18.175], [5.809, 1.62, 20.202], [5.663, 7.099, 20.166], [2.107, 1.669, 20.222], [7.268, 4.371, 18.986], [6.038, 8.34, 18.055], [0.455, 6.837, 24.256], [3.956, 1.587, 24.262], [2.205, 4.341, 22.498], [7.46, 9.682, 18.604], [0.506, 9.58, 18.964], [9.206, 9.596, 22.496], [2.206, 1.614, 22.308], [9.208, 6.866, 22.302], [9.204, 2.874, 23.883], [0.455, 9.279, 24.314], [9.161, 1.738, 20.194], [7.451, 4.025, 24.309], [5.701, 1.612, 22.302], [7.455, 1.586, 24.253], [9.191, 7.02, 20.198], [2.363, 7.081, 20.134], [5.704, 6.864, 22.304], [7.489, 0.36, 20.575], [5.702, 2.875, 23.883], [9.204, 4.344, 22.495], [9.21, 1.616, 22.3], [0.454, 5.46, 22.788], [2.207, 6.863, 22.304], [7.454, 0.209, 22.787], [0.495, 0.321, 20.658], [3.954, 4.028, 24.316], [8.931, 5.57, 18.846], [7.453, 5.461, 22.788], [3.954, 0.21, 22.793], [4.158, 2.564, 16.926], [1.933, 0.648, 18.436], [4.038, 8.316, 19.969], [2.022, 8.391, 18.353], [5.852, 0.435, 18.575], [2.207, 9.589, 22.496], [9.206, 8.127, 23.884], [5.42, 3.295, 19.214], [3.954, 6.836, 24.26], [0.455, 1.586, 24.26], [5.702, 4.342, 22.493], [0.444, 8.21, 20.398], [7.455, 9.277, 24.313], [8.938, 2.894, 18.287], [4.001, 7.88, 16.38], [3.946, 0.784, 20.591], [7.537, 8.196, 20.142], [9.362, 0.354, 18.677], [8.345, 1.502, 13.101], [6.814, 4.436, 16.944], [5.754, 3.201, 15.352], [1.68, 9.269, 14.035], [3.935, 9.632, 17.837], [1.86, 3.873, 16.931], [4.063, 9.041, 13.353], [0.451, 4.397, 18.652], [8.967, 4.082, 12.274], [2.272, 4.496, 12.353], [7.534, 2.904, 20.412], [4.748, 0.162, 12.406], [10.58, 6.056, 16.975], [7.873, 10.328, 16.739], [8.248, 7.198, 16.171], [2.37, 6.589, 13.908], [6.079, 6.675, 16.396], [0.275, 1.37, 15.997], [5.703, 1.755, 13.752], [2.245, 6.461, 16.219], [2.51, 5.839, 18.505]]}, "run_times": ["melt and quench of 2 cells with the learned potential PET-MAD, 64 runs (166 atoms): 2,287 to 4,981 s each on 4 vCPUs (AMD EPYC, Intel Xeon).", "r²SCAN relaxation, 128 runs (166 atoms): 161 to 1,592 s each on 16 vCPUs (AMD EPYC, Intel Xeon).", "HSE06 single point, 4 runs (166 atoms): 442 to 631 s each on 16 vCPUs (AMD EPYC)."]}